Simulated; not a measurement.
{"series": "Loss of OiPr from Y(OiPr)Z2 as a radical, in the gas", "what_changes": "the ligand Z, which stays", "about": "These values are gathered from the members' own records, and the series may have further members that aren't given here. A pair of members is compared in the methods that have both. The methods disagree on it if two put it in opposite orders, each by more than any stated margin, and it's otherwise too close to tell if one is within that margin. Signs are counted likewise. A percentage is null where the mean size is within the margin. Agreement between methods doesn't show that they're right.", "quantities": [{"quantity": "the reaction's enthalpy at 298 K, in kJ/mol", "methods_and_checks": ["Single points, in Gaussian bases, on PBE0-D3(BJ) structures, with shared vibrational and spin–orbit terms. CCSD(T) is in a triple-zeta basis, with MP2's correction to quadruple zeta. A member may never have been made. The check that follows covers only the members that are marked as within it. On 30 measured transition metals' bond enthalpies (nearly all to F, Cl or methyl, and none of them to Zr or Hf), ωB97M-V is off by a mean of 18 kJ/mol (4.8%), and passes the marks that were set beforehand."], "members": [{"member": "YCp2(OiPr) (Z = Cp)", "note": "The DFT code warned of YCp2 in CCSD(T) (large singles), so that method's value is less sure.", "ωB97M-V": 491.5, "PBE0-D3(BJ)": 466.8, "r²SCAN-D4": 466.8, "ωB97M(2)": 485.7, "CCSD(T)": 495.9}, {"member": "YCl2(OiPr) (Z = Cl)", "ωB97M-V": 499.3, "PBE0-D3(BJ)": 478.2, "r²SCAN-D4": 477.3, "ωB97M(2)": 495.7, "CCSD(T)": 505.9}, {"member": "Y(OiPr)3 (Z = OiPr, isopropoxo)", "ωB97M-V": 468.2, "PBE0-D3(BJ)": 439.7, "r²SCAN-D4": 438.3, "ωB97M(2)": 459.2, "CCSD(T)": 471.4}], "agreement": {"margin": 4.0, "all methods": {"on_each_member's_sign": {"agree": 3, "disagree": 0}, "on_each_pair's_order": {"agree": 3, "disagree": 0}}, "PBE0-D3(BJ) against ωB97M-V": {"on_each_member's_sign": {"agree": 3, "disagree": 0}, "on_each_pair's_order": {"agree": 3, "disagree": 0}, "mean_difference": -24.8, "mean_absolute_difference_as_percent_of_the_mean_size": 5.1, "mean_absolute_difference_in_changes_between_members_as_percent_of_their_mean_size": 23.8}, "r²SCAN-D4 against ωB97M-V": {"on_each_member's_sign": {"agree": 3, "disagree": 0}, "on_each_pair's_order": {"agree": 3, "disagree": 0}, "mean_difference": -25.5, "mean_absolute_difference_as_percent_of_the_mean_size": 5.3, "mean_absolute_difference_in_changes_between_members_as_percent_of_their_mean_size": 25.4}, "ωB97M(2) against ωB97M-V": {"on_each_member's_sign": {"agree": 3, "disagree": 0}, "on_each_pair's_order": {"agree": 3, "disagree": 0}, "mean_difference": -6.13, "mean_absolute_difference_as_percent_of_the_mean_size": 1.3, "mean_absolute_difference_in_changes_between_members_as_percent_of_their_mean_size": 17.4}, "CCSD(T) against ωB97M-V": {"on_each_member's_sign": {"agree": 3, "disagree": 0}, "on_each_pair's_order": {"agree": 3, "disagree": 0}, "mean_difference": 4.73, "mean_absolute_difference_as_percent_of_the_mean_size": 1.0, "mean_absolute_difference_in_changes_between_members_as_percent_of_their_mean_size": 10.9}}}, {"quantity": "the length of the bond that breaks, in Å", "methods_and_checks": ["Relaxed in PBE0-D3(BJ), in the DFT code. On 33 measured gas-phase bond lengths, PBE0-D3(BJ) is off by a mean of 0.009 Å (0.5%), and passes the marks that were set beforehand."], "members": [{"member": "YCp2(OiPr) (Z = Cp)", "PBE0-D3(BJ)": 2.014}, {"member": "YCl2(OiPr) (Z = Cl)", "PBE0-D3(BJ)": 1.967}, {"member": "Y(OiPr)3 (Z = OiPr, isopropoxo)", "PBE0-D3(BJ)": 2.026}]}]}